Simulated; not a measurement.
{"material": "amorphous Al₄₇Hf₃₉Si₁₄ oxide", "nominal_atomic_percent": {"Al": 17.0, "Hf": 14.1, "O": 63.83, "Si": 5.06}, "how_its_cells_were_made": "The learned potential PET-MAD-S 1.6 cooled 6 melts of about 100 atoms (starting temperature 3900 to 4500 K) at 86 to 98 K/ps, with its pressure corrected to DFT's, to 45% of their starting temperature, and then to 300 K in a few ps. VASP, in r²SCAN+rVV10 without spin, then relaxed each glass's atoms and volume at 0 K. Springs kept the hot anions from pairing. So fast a quench leaves more disorder than a real glass has, and the composition may really crystallise or unmix.", "cells": 6, "density": {"method": "The volume that VASP's r²SCAN+rVV10 gave after the learned potential's quench.", "known_error": "It was 4% from the measured density (root mean square) in 45 oxide glasses and dense films.", "g_per_cm3": 5.95}, "thermal_conductivity": {"method": "Calculated by the harmonic theory of Allen and Feldman, in r²SCAN+rVV10 without spin, by our plane-wave PAW DFT code. That relaxed each cell's atoms again at its volume, to 0.003 eV/Å, and found its force constants by perturbation theory, at 500 eV and Γ. They were interpolated to 4×4×4 wavevectors, with the long-ranged forces of the Born charges. A mode's diffusivity sums its couplings to the others by the heat flux, and we gave that sum's delta function a Gaussian's standard deviation of 1.4 meV, which is four spacings of the lower half of the modes. The modes have Bose–Einstein statistics, and the structure is frozen at every temperature. Anharmonicity, the long free paths of sound waves, any electrons' heat and a film's interfaces are left out.", "known_error": "It usually reads low, and it failed its check on films. For about 55 bulk oxide glasses at room temperature, it gave a median 0.8 of the measured value, and 0.65 to 1.1 for eight in ten. About a quarter of those were measured as diffusivities, which we multiplied by our own heat capacities. For 19 oxide and nitride films the median was 0.8 too, but that range was 0.5 to 1.6, and it predicted the changes between one laboratory's films no better than assuming none. In–Zn and In–Ga–Zn oxides read 0.45 to 0.75, and no oxide of Hf or Zr could be checked. Other temperatures are nearly unchecked, and the cold values can be much lower still, as Si₃N₄'s was at 100 K.", "numerical_tests": "In tests on three to fourteen oxide cells each, other k-points, a higher cutoff or HSE06 moved the value at 300 K by under 2%. Twice the atoms moved Al₂O₃'s by 2%, and SiO₂'s by −1 ± 8%. VASP's force constants, with our own sum, agreed within 3% in two cells.", "cautions": ["Some of these results are doubtful; see the notes after them."], "at_300_k_w_per_m_k": 0.891, "its_standard_error_over_the_cells": 0.02, "by_cell_at_300_k_w_per_m_k": {"1": 0.931, "2": 0.902, "3": 0.81, "4": 0.959, "5": 0.829, "6": 0.918}, "thermal_diffusivity_at_300_k_mm2_per_s": 0.364, "by_temperature_w_per_m_k": {"100 K": 0.378, "150 K": 0.56, "200 K": 0.703, "250 K": 0.811, "300 K": 0.891, "400 K": 0.996, "500 K": 1.06, "600 K": 1.09}, "notes_on_the_results": {"cautions": ["In cell 4, some interpolated modes away from Γ are imaginary, and are left out.", "In cell 4, halving or doubling the Gaussian changes the value at 100 K by 17%."]}}, "minimum_thermal_conductivity": {"method": "Cahill and Pohl's formula, for comparison, with the speeds of sound from Voigt's averages of VASP's r²SCAN+rVV10 elastic constants. For those a learned potential proposed how the ions follow a strain.", "known_error": "For about 75 oxides and nitrides, the value at 300 K was a median 1.0 times the measured one, and 0.7 to 1.6 for eight in ten. Such cells' Young's moduli average about a fifth under the measured ones, so the speeds are probably a tenth low.", "longitudinal_and_transverse_speeds_km_per_s": [5.6, 2.99], "at_300_k_w_per_m_k": 1.1, "at_high_temperature_w_per_m_k": 1.3}, "thermodynamics": {"method": "Our harmonic sums over the same r²SCAN+rVV10 modes of our DFT code, at constant volume.", "known_error": "They weren't checked against measurements. They leave out anharmonicity, expansion, the glass transition and the configurational entropy.", "heat_capacity_j_per_g_k": {"100 K": 0.145, "150 K": 0.232, "200 K": 0.306, "250 K": 0.365, "300 K": 0.411, "400 K": 0.474, "500 K": 0.512, "600 K": 0.536}, "vibrational_entropy_at_300_k_j_per_k_and_mole_of_atoms": 16.1, "zero_point_energy_mev_per_atom": 83.3}, "vibrations": {"method": "Our sums over the same harmonic r²SCAN+rVV10 modes and Allen–Feldman diffusivities of our DFT code, with the cells pooled. A participation ratio is 1 where all atoms share a mode's energy equally.", "known_error": "They weren't checked against measurements. In four cells of various glasses, VASP's wavenumbers agreed within about 5 cm⁻¹ (root mean square). So small a cell describes the lowest band poorly, and overstates a localised mode's participation ratio.", "columns": ["per cent of the modes", "their mean diffusivity in mm²/s", "per cent of the conductivity at 300 K", "their mean participation ratio at Γ", "per cent of the infrared intensity at Γ, by the Born charges of every cell"], "by_wavenumber_per_cm": {"0 to 100": [6.1, 0.636, 15.4, 0.15, 0.7], "100 to 200": [14.0, 0.385, 20.7, 0.28, 3.5], "200 to 300": [14.0, 0.372, 18.6, 0.43, 8.5], "300 to 400": [13.6, 0.361, 15.7, 0.43, 11.5], "400 to 500": [13.1, 0.343, 12.5, 0.39, 15.0], "500 to 600": [11.7, 0.294, 8.0, 0.36, 16.1], "600 to 700": [8.9, 0.269, 4.6, 0.3, 13.7], "700 to 800": [7.0, 0.228, 2.4, 0.21, 11.3], "800 to 900": [5.9, 0.207, 1.5, 0.15, 8.6], "900 to 1000": [3.7, 0.145, 0.5, 0.08, 5.9], "1000 to 1100": [1.6, 0.125, 0.1, 0.06, 3.3], "1100 to 1200": [0.5, 0.101, 0.0, 0.03, 1.7]}}, "dielectric_response": {"method": "Perturbation theory in r²SCAN+rVV10 by our DFT code, on a shifted 2×2×2 mesh, with the ions' part from the harmonic modes at Γ. One soft mode can dominate that part in a cell, so these are medians over every cell.", "known_error": "These weren't themselves checked against measurements. In 356 oxide cells both constants were a median 2% above those of a method in VASP, whose static constant erred by about 25% against measured oxides. That one was 1.6 to 1.8 times too high for five of nine films with much La or Zr, and only 0.4 to 0.6 of the four highest measured constants, those of Nb₂O₅, SrTa₂O₆, LaLuO₃ and a bismuth borate.", "electronic_dielectric_constant": 3.44, "static_dielectric_constant": 12.5, "mean_born_charges_e": {"Al": 2.94, "Hf": 4.7, "O": -2.09, "Si": 3.4}}, "run_times": ["r²SCAN+rVV10 relaxation, perturbation theory with a field and Allen–Feldman sums in our DFT code, 6 runs (97 to 102 atoms): 504 to 1,005 s each on 16 vCPUs (AMD EPYC)."]}